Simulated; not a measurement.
{"formula": "BaFe2(PO4)2", "space_group": "P1", "property": "surface energy and band edges", "of": {"face": "(0 1 1)", "terminations": ["O, with Fe at 0.26 Å, O at 0.51 Å and O at 0.93 Å beneath it as cut", "O, with Fe at 0.29 Å, O at 0.57 Å and O at 0.93 Å beneath it as cut"]}, "method": {"name": "r²SCAN+U (U = 2.5 eV on Fe) on a slab", "program": "dft"}, "notes": ["Those differ slightly, which adds to the error of any difference between the runs, and can by itself fail a check.", "The cut breaks 9.9 Ba–O (2.88 to 3.15 Å) and 9.9 Fe–O (2.06 to 2.15 Å) bonds per nm², for the two new faces together.", "The slab's two sides differ, so its energy and stress are their means, and any pair of numbers is in the order of the terminations.", "With a U, the d or f electrons at a face may have several states, and no other was sought.", "The slab is bare and stoichiometric. A learned potential (PET-OMat) chose its cut.", "The remaining notes are on the crystal's structure and ground state.", "In our tests on oxides, the gap in r²SCAN with a U missed measured ones by 0.5 eV on average, and was about as often too wide as too narrow.", "r²SCAN+U can choose the wrong magnetic order, or give one to a crystal that really has none.", "With a U, an order of the d orbitals can distort a crystal far more than it really does."], "caution": "Some of these results are doubtful; see the notes after them.", "values": {"mean_surface_energy_J_per_m2": null, "ionisation_energy_eV": null, "electron_affinity_eV": null}, "structure": {"cell": {"a": 4.882, "b": 4.887, "c": 8.27, "alpha": 73.25, "beta": 73.7, "gamma": 60.16}, "sites": [["Ba", "1a", 0, 0, 0], ["Fe", "1a", 0.1728, 0.1665, 0.4898], ["Fe", "1a", 0.8265, 0.8405, 0.5106], ["P", "1a", 0.4232, 0.4301, 0.7279], ["P", "1a", 0.5822, 0.5792, 0.2728], ["O", "1a", 0.1552, 0.4438, 0.6528], ["O", "1a", 0.2579, 0.853, 0.3394], ["O", "1a", 0.3497, 0.3614, 0.9215], ["O", "1a", 0.4347, 0.7567, 0.6679], ["O", "1a", 0.5769, 0.2495, 0.3419], ["O", "1a", 0.6369, 0.6411, 0.0791], ["O", "1a", 0.7536, 0.1609, 0.665], ["O", "1a", 0.8579, 0.5733, 0.3352]], "relaxed_in": "r²SCAN+U (U = 2.5 eV on Fe)", "starting_structure": "a calculated one from the Materials Project", "slab": {"atoms": 78, "thickness_A": 23.9, "surface_cell": {"a": 4.88, "b": 8.31, "gamma": 89.2}}}, "ground_state": {"method": "r²SCAN+U", "program": "dft", "energy_above_hull_meV_per_atom": 0, "magnetic_order": "antiferromagnetic"}, "notes_on_the_results": {"notes": ["As cut, the slab has an electric field inside, from a polar cut or from charge that passes between its sides, and it wasn't relaxed. Another termination of this face needn't have one. Such a field tilts a slab's levels, and makes its energy depend on its thickness. So its figures are unreliable, and none is given as a value.", "The remaining notes are on the crystal's structure and ground state.", "The crystal's relaxation began in space group R-3 with 13 atoms in the primitive cell, and didn't keep that symmetry."], "on_the_method": {"known_error": "None applies, since it gives no value."}}, "run_times": {"this_property": ["The learned potential PET-OMat, first guess at the structure, which DFT may not use (26 atoms): 15 s on 4 vCPUs (AMD EPYC).", "The learned potential PET-OMat, screening and relaxations of candidate slabs, 6 runs: from 66 s (at most 96 atoms, 1 face) to 8.2 min (at most 200 atoms, 7 faces) on 16 vCPUs (AMD EPYC), summing to 22 min.", "r²SCAN+U single point, 16 runs (spin-polarised): from 24 s (26 atoms, 54 k-points) to 17 min (130 atoms, 9 k-points, cell with vacuum) on 16 vCPUs (AMD EPYC), summing to 56 min.", "r²SCAN+U single point (78 atoms, 84 k-points, spin-polarised, cell with vacuum): 19 min on 32 vCPUs (AMD EPYC).", "r²SCAN+U relaxation in a fixed cell, 5 runs (spin-polarised): from 88 s (26 atoms, 60 k-points, 6 steps) to 3.8 min (78 atoms, 8 k-points, cell with vacuum, 6 steps) on 16 vCPUs (AMD EPYC), summing to 14 min.", "r²SCAN+U single point with band energies, 4 runs (spin-polarised): from 14 s (26 atoms, 30 k-points, bands at 1 k-point) to 5.4 min (78 atoms, 15 k-points, bands at 29 k-points, cell with vacuum) on 16 vCPUs (AMD EPYC), summing to 11 min.", "HSE06 single point (26 atoms, 16 k-points, spin-polarised): 78 s on 16 vCPUs (AMD EPYC).", "HSE06 single point, 2 runs (52 atoms, 6 k-points, spin-polarised, cell with vacuum): 77 to 82 min each on 16 vCPUs (AMD EPYC).", "r²SCAN+U single point, with its SCF unconverged (78 atoms, 15 k-points, spin-polarised, cell with vacuum): 27 min on 16 vCPUs (AMD EPYC).", "r²SCAN+U single point, with its SCF unconverged (130 atoms, 9 k-points, spin-polarised, cell with vacuum): 34 min on 32 vCPUs (AMD EPYC).", "r²SCAN+U single point, 2 runs (spin-polarised, cell with vacuum): 16 min (78 atoms, 15 k-points) and 67 min (130 atoms, 9 k-points) on 32 vCPUs.", "Together these used 150 vCPU-hours.", "These runs were for 6 cuts of its faces together."]}}